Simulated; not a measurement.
{"formula": "NaBeB3O6", "space_group": "Pna2_1", "property": "Seebeck coefficient against doping and temperature", "of": {"carriers": "holes"}, "method": {"name": "Boltzmann equation at a constant relaxation time, on r²SCAN's bands with spin–orbit coupling", "program": "The DFT code and BoltzTraP2 26.3.1", "known_error": "In our only tests with gaps over 1 eV in r²SCAN, on three oxides and TiCoSb, whose gaps reach 2.2 eV, it fell short of all 14 measured coefficients, typically by a third. Our checks add no k-points between the lines that a note describes, so a value can occasionally be off by several times what they show, above all where many bands cross near an edge, as in a supercell."}, "notes": ["Each mass is that of one parabolic band with as many holes and the same conductivity or Seebeck coefficient.", "The values without an axis are for grains of all orientations side by side.", "While one sign of carrier conducts, the coefficient depends on how the relaxation time changes with energy, and not on its length. The second set of values has scattering in proportion to the density of states, which in doped crystals missed measurements by more, nearly always falling short, and sometimes had the wrong sign.", "Doping only moves the Fermi level in the static crystal's bands, which is crude at 10²¹ per cm³. Phonon drag and polarons are left out, and whether the crystal can be so doped or so heated isn't calculated.", "The remaining notes are on the crystal's structure and ground state.", "The gap in r²SCAN is typically 20 to 30% too narrow, by our tests."], "caution": "Some of these results are doubtful; see the notes after them.", "values": {"net_doping_per_cm3": [1e+18, 1e+19, 1e+20, 1e+21], "seebeck_coefficient_microvolt_per_K": {"300 K": [783, 585, 386, 184], "600 K": [825, 627, 428, 228], "900 K": [860, 661, 463, 264]}, "seebeck_coefficient_with_scattering_by_density_of_states_microvolt_per_K": {"300 K": [774, 576, 378, 179], "600 K": [823, 624, 426, 226], "900 K": [861, 663, 464, 266]}, "seebeck_coefficient_by_axis_microvolt_per_K": {"a": {"300 K": [777, 578, 380, 180], "600 K": [820, 622, 423, 223], "900 K": [853, 655, 456, 258]}, "b": {"300 K": [null, null, null, null], "600 K": [null, null, null, null], "900 K": [null, null, null, null]}, "c": {"300 K": [777, 579, 380, 178], "600 K": [817, 619, 420, 220], "900 K": [845, 646, 448, 248]}}, "conductivity_over_relaxation_time_1e18_per_ohm_m_s": {"300 K": [0.0025, 0.025, 0.25, 2.3], "600 K": [0.0015, 0.015, 0.15, 1.4], "900 K": [null, null, null, null]}, "conductivity_over_relaxation_time_by_axis_1e18_per_ohm_m_s": {"a": {"300 K": [0.0013, 0.013, 0.12, 1.1], "600 K": [0.00072, 0.0072, 0.071, 0.66], "900 K": [0.00049, 0.0049, 0.049, 0.46]}, "b": {"300 K": [null, null, null, null], "600 K": [null, null, null, null], "900 K": [null, null, null, null]}, "c": {"300 K": [0.0034, 0.034, 0.33, 3.0], "600 K": [0.0019, 0.019, 0.19, 1.7], "900 K": [0.0013, 0.013, 0.13, 1.2]}}, "fermi_level_below_the_valence_band_top_eV": {"300 K": [-0.19, -0.13, -0.07, -0.01], "600 K": [-0.43, -0.31, -0.19, -0.06], "900 K": [-0.68, -0.5, -0.32, -0.13]}, "conductivity_mass_in_electron_masses": {"300 K": [11, 11, 11, 12], "600 K": [19, 19, 19, 20], "900 K": [null, null, null, null]}, "seebeck_mass_in_electron_masses": {"300 K": [9.4, 9.4, 9.3, 8.4], "600 K": [6.5, 6.5, 6.5, 6.1], "900 K": [5.7, 5.7, 5.7, 5.5]}, "highest_power_factor_over_relaxation_time_1e10_W_per_m_K2_s": {"300 K": 7.9, "600 K": 7.2, "900 K": null}, "doping_at_that_power_factor_per_cm3": {"300 K": 9e+20, "600 K": 1e+21, "900 K": null}, "seebeck_coefficient_at_that_power_factor_microvolt_per_K": {"300 K": 194, "600 K": 228, "900 K": null}, "gap_of_these_bands_eV": 6.06}, "structure": {"cell": {"a": 9.2, "b": 11.881, "c": 4.335}, "sites": [["Na", "4a", 0.1744, 0.1121, 0], ["Be", "4a", 0.0911, 0.5436, 0.0622], ["B", "4a", 0.0683, 0.7574, 0.1091], ["B", "4a", 0.083, 0.3356, 0.2274], ["B", "4a", 0.2222, 0.8976, 0.3869], ["O", "4a", 0.029, 0.2392, 0.3617], ["O", "4a", 0.0382, 0.4409, 0.2978], ["O", "4a", 0.1039, 0.8651, 0.2105], ["O", "4a", 0.1134, 0.6612, 0.2321], ["O", "4a", 0.1948, 0.3131, 0.0238], ["O", "4a", 0.2442, 0.506, 0.9164]], "relaxed_in": "r²SCAN", "starting_structure": "a measured one from the Crystallography Open Database"}, "ground_state": {"method": "r²SCAN", "program": "dft", "energy_above_hull_meV_per_atom": 9, "magnetic_order": "none"}, "notes_on_the_results": {"notes": ["The holes are so heavy that they may hop rather than move in bands, which the calculation assumes.", "The bands have a gap of 6.06 eV, against a gap of 6.06 eV without spin–orbit coupling.", "Within 0.3 eV of their top, the valence bands have maxima at Γ (one valley), at the zone-boundary point k = (0, 0.5, 0.5) (one valley, shared by 2 bands), at a point near k = (0.5, 0, 0.24) (2 valleys, 0.04 eV lower), at the zone-boundary point k = (0, 0.5, 0) (one valley, 0.05 eV lower) and further off at other points. Here k is in the reciprocal axes of the conventional cell. Valleys with a barrier of under 15 meV between them count as one. Where two bands cross, the interpolation can make the crossing look like a valley.", "The sums count the calculated bands' states within 1.2 eV of the band edges, with BoltzTraP2's limit on the Fermi function's argument (fd._FD_XMAX) set to 60. For the second set, our script finds the mean squared velocity at each energy in bins of 0.005 meV, on up to eight randomly shifted k-meshes.", "BoltzTraP2 interpolated the bands from 405 k-points that symmetry leaves distinct, and misses further points near the edges by about 1 meV. The crystal's lattice planes lie up to 11.9 Å apart, so each k-point near a band edge was put on a line of 16 across the zone, at right angles to those planes. As a check, the sums were repeated with lines of half as many, and with a Fourier series that is smoother from one line to the next, each time with other random shifts. That changes the given tables of Seebeck coefficients and conductivities by 5% or less, with a coefficient's size taken as at least 86 μV/K and at most 500. Any that it changes by over 5%, or doesn't give, is null, as is an axis's coefficient wherever its conductivity is. So is any mass or power factor that rests on one, or itself changes by over 10%, or whose best doping isn't settled.", "The highest power factor is sought among the dopings of 10¹⁷ to 10²¹ per cm³ that give the coefficient the carriers' own sign, and leave the Fermi level within 0.5 eV of the gap. At 600 K it is still rising at one of those limits."]}, "run_times": {"this_property": ["r²SCAN+SOC single point with band energies, 3 runs (44 atoms, 24 k-points): from 57 s (bands at 24 k-points) to 3.3 min (bands at 75 k-points) on 16 vCPUs (Intel Xeon), summing to 5.6 min.", "r²SCAN+SOC single point with band energies, 2 runs (44 atoms, 24 k-points, bands at 158 k-points): 5.2 to 10 min each on 16 vCPUs (Intel Xeon).", "BoltzTraP2, band interpolation and Boltzmann transport, 3 runs (44 atoms, 54 bands): from 50 s (219 irreducible k-points) to 2.1 min (405 irreducible k-points) on 4 vCPUs (AMD EPYC), summing to 3.8 min.", "BoltzTraP2, band interpolation and search for valleys (44 atoms, 54 bands, 95 irreducible k-points): 3 s on 4 vCPUs (AMD EPYC).", "Together these used 5.8 vCPU-hours."]}}